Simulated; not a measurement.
{"formula": "Sr2NiPoO6", "space_group": "C2/m", "property": "band gap", "method": {"name": "HSE06, without phonons or spin–orbit coupling, but for the values that name the coupling", "program": "dft", "known_error": "In our tests on 44 magnetic insulators of 3d metals, HSE06 missed the measured gap, mostly an edge of absorption, by 0.7 eV on average, and was usually too wide."}, "notes": ["Whether the gap is direct is judged in the zone of the magnetic cell, which is twice as large as the crystal's primitive cell and folds its bands.", "That is with the moments along c, and is only an estimate, since a magnet's band edges may be other states in the two methods.", "The remaining notes are on the crystal's structure and ground state.", "Nearly all the compounds of Po from which the hull is built are copies of like elements' compounds, so a missing competing phase is likelier than usual.", "r²SCAN+U can choose the wrong magnetic order, or give one to a crystal that really has none."], "caution": "The crystal's structure or ground state is in some doubt; see the notes after the results.", "structure": {"cell": {"a": 9.896, "b": 5.69, "c": 5.775, "beta": 125.68}, "sites": [["Sr", "4i", 0.2513, 0, 0.7581], ["Ni", "2a", 0, 0, 0], ["Po", "2d", 0, 0.5, 0.5], ["O", "4i", 0.2513, 0, 0.3251], ["O", "8j", 0.0405, 0.2499, 0.788]], "relaxed_in": "r²SCAN+U (U = 2.4 eV on Ni)", "starting_structure": "a calculated one, made by putting other elements into a structure from the Materials Project or the Crystallography Open Database, with its cell estimated from like compounds, by learned potentials and a fit to DFT's volumes"}, "values": {"band_gap_eV": 1.37, "gap_type": "direct", "least_direct_gap_eV": 1.37, "band_gap_with_spin_orbit_eV": 1.39, "sizes_of_the_largest_moments_within_atomic_spheres_μB": {"Ni": 1.68}}, "ground_state": {"method": "r²SCAN+U", "program": "dft", "energy_above_hull_meV_per_atom": 0, "band_gap_eV": 0.79, "band_gap_with_spin_orbit_eV": 0.8, "magnetic_order": "antiferromagnetic"}, "notes_on_the_results": {"notes": ["The gap with spin–orbit coupling is HSE06's, plus the 0.02 eV that the coupling adds to the gap in r²SCAN+U on this structure.", "The coupling changes the ground state's gap by at most a third, and on average narrows its direct gaps by under a third of the least one, so the bands are taken not to be inverted by it.", "The remaining notes are on the crystal's structure and ground state.", "In its magnetic order, a distortion shifts atoms by up to 0.03 Å, which is averaged out in the structure that is given."]}, "run_times": {"this_property": ["HSE06 single point with band energies (20 atoms, 36 k-points, bands at 3 k-points, spin-polarised): 2.2 min on 16 vCPUs (Intel Xeon)."]}}